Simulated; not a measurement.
{"material": "Au(111) on TiO₂(101) (rutile structure)", "family": "metal films on oxides and halides", "design": {"metal": "Au(111)", "substrate": "TiO2(101)"}, "interface": "Au(111) on TiO₂(101) (rutile structure)", "metal_structure": "fcc", "model": "A clean film on a clean face, at 0 K. It is strained to a common cell with at least six of its atoms to a layer, and never to a smaller one or a multiple of that, even where the two lattices match, so it usually meets the face at many different sites. The work of adhesion is the work to part them, or twice the metal's surface energy if that is less. The contact angle follows from it by the Young–Dupré equation.", "method": "r²SCAN+rVV10 with PAW at 450 eV, in the DFT code. The learned potential PET-MAD searched for the face's reconstruction and the film's placing, and DFT relaxed the lowest that it found, with the ceramic's lower half held and the film's outer layers rigid. There is no dipole correction. Each material's crystal and surface energy, and an insulator's band edges, were calculated once beforehand, and aren't among this design's timed runs.", "check_against_measurements": {"summary": "The work of adhesion was compared with published wetting, mostly read at second hand (Harding 1970, Ogino 1973, Li 1992, Gladkikh 2015, and others). Nearly all is of liquid drops, whose works were divided by 0.78, the median ratio of the liquids' measured tensions to the calculated surface energies. On 46 pairs, changes were 0.73 J/m² off, against 0.84 for predicting none, but changes of substrate alone were no better than predicting none, and Fe, Co and Ni on silica came out about 1 J/m² too low. So the least change is supported only for a change of metal. A single contact angle, fitted to all pairs, does better, at 0.60. Pairs that reacted in the laboratory were left out, though some are allowed here, such as Ti on MgO. The angle was not scored, and the height and the barrier are unchecked. Three pairs that were found later, on Y₂O₃ and BaTiO₃, were missed by 0.4 to 0.6 J/m², and leave those figures nearly as they are. Only 16 of the listed crystals were compared, so the rest are unchecked, as are films of Sb, Bi and compounds.", "properties": {"work of adhesion": {"bar": "missed, with an error in a change of 0.73 J/m² where at most 0.45 was allowed, and 73% of signs right where 80% were needed", "least_change_taken_as_resolved": "0.8 J/m²"}}, "failed": {"a work of adhesion's change between two substrates": "an error in a change of 0.68 J/m², against a bar of 0.45 and 0.60 for predicting no change"}}, "known_limit": "The work to part is the strained film's, while the metal's surface energy is the unstrained one. The contact angle, the cap on the work of adhesion and any interface energy therefore mix the two, and may be biased where the strain changes the film's area by over 5%, as it does in this cell. The size of that bias wasn't calculated.", "warnings": ["A barrier below about 1 eV may be no barrier at all, since r²SCAN's Fermi level stops near its own conduction edge, which lies up to 0.8 eV below HSE06's.", "There is no Hubbard U, and no spin unless the metal is a magnet, so electrons that pass to the oxide's cations are poorly described."], "work_of_adhesion_J_per_m2": 0.64, "work_to_part_J_per_m2": 0.64, "work_to_part_before_sides_relax_J_per_m2": 0.69, "work_to_part_by_PET_MAD_J_per_m2": 0.2, "given_back_as_sides_relax_J_per_m2": {"film": 0.01, "ceramic": 0.04}, "contact_angle_degrees": 119, "metal_surface_energy_J_per_m2": 1.22, "ceramic_surface_energy_mean_of_both_faces_J_per_m2": 1.44, "first_layer_above_highest_ceramic_atom_angstrom": 2.36, "first_layer_to_nearest_ceramic_atom": {"Au–O": {"least_angstrom": 2.39, "mean_angstrom": 2.85, "film_atoms": 13, "film_atoms_near_the_least": 4, "near_means_within_angstrom": 0.35}, "Au–Ti": {"least_angstrom": 3.24, "mean_angstrom": 3.47, "film_atoms": 13, "film_atoms_near_the_least": 9, "near_means_within_angstrom": 0.35}}, "in_the_top_angstrom_of_a_cell_of_the_bare_face": "2 O and 2 Ti", "area_angstrom2": 99.9, "film_principal_strains": [0.043, 0.0125], "angle_as_laid_between_film_shortest_in_plane_bond_and_face_shortest_repeat_degrees": 16.6, "k_mesh": [3, 3, 1], "electron_barrier_with_HSE06_edges_eV": 0.72, "ceramic_HSE06_gap_on_its_mesh_eV": 3.39, "barrier_range_over_the_middle_atoms_eV": 0.33, "barrier_definition": "The bulk's HSE06 conduction edge, lined up on the electrostatic potential at the slab's middle atoms, less the slab's r²SCAN+rVV10 Fermi level. The range is the span of those atoms' line-ups. That span is between single sites of a thin, relaxed slab, and isn't the mean's error. In 173 test designs the innermost atoms alone moved the mean by at most about 0.25 eV.", "bulk_HSE06_and_r2SCAN_edges_seconds_on_16_CPUs": 7, "structure_relaxed_by_PET_MAD": {"cell_angstrom": [[-5.452, 9.167, 0.0], [-5.452, -9.167, 0.0], [0.0, 0.0, 29.377]], "elements": ["O", "O", "O", "O", "O", "O", "O", "O", "Ti", "Ti", "Ti", "Ti", "Ti", "Ti", "Ti", "Ti", "O", "O", "O", "O", "O", "O", "O", "O", "O", "O", "O", "O", "O", "O", "O", "O", "Ti", "Ti", "Ti", "Ti", "Ti", "Ti", "Ti", "Ti", "O", "O", "O", "O", "O", "O", "O", "O", "O", "O", "O", "O", "O", "O", "O", "O", "Ti", "Ti", "Ti", "Ti", "Ti", "Ti", "Ti", "Ti", "O", "O", "O", "O", "O", "O", "O", "O", "O", "O", "O", "O", "O", "O", "O", "O", "Ti", "Ti", "Ti", "Ti", "Ti", "Ti", "Ti", "Ti", "O", "O", "O", "O", "O", "O", "O", "O", "Au", "Au", "Au", "Au", "Au", "Au", "Au", "Au", "Au", "Au", "Au", "Au", "Au", "Au", "Au", "Au", "Au", "Au", "Au", "Au", "Au", "Au", "Au", "Au", "Au", "Au", "Au", "Au", "Au", "Au", "Au", "Au", "Au", "Au", "Au", "Au", "Au", "Au", "Au", "Au", "Au", "Au", "Au", "Au", "Au", "Au", "Au", "Au", "Au", "Au", "Au", "Au"], "positions_angstrom": [[-9.826, -1.323, 5.5], [-4.374, 3.26, 5.5], [-4.374, -5.907, 5.5], [-4.374, -1.323, 5.5], [-7.1, -0.968, 5.5], [-7.1, -5.552, 5.5], [-7.1, 3.615, 5.5], [-1.648, -0.968, 5.5], [-3.099, 4.341, 6.308], [-3.099, -0.242, 6.308], [-8.551, -0.242, 6.308], [-3.099, -4.825, 6.308], [-5.825, -2.05, 6.308], [-5.825, -6.633, 6.308], [-5.825, 2.534, 6.308], [-5.825, 7.117, 6.308], [-7.477, -3.198, 6.947], [-2.025, 1.386, 6.947], [-7.477, 1.386, 6.947], [-2.025, -3.198, 6.947], [-4.751, 5.489, 6.947], [-4.751, 0.906, 6.947], [-10.203, 0.906, 6.947], [-4.751, -3.677, 6.947], [-5.959, -1.374, 7.987], [-5.959, -5.957, 7.987], [-5.959, 3.21, 7.987], [-5.959, 7.793, 7.987], [-8.685, -0.918, 7.987], [-3.234, 3.666, 7.987], [-8.685, 3.666, 7.987], [-3.234, -0.918, 7.987], [-4.836, 4.74, 8.648], [-4.836, 0.157, 8.648], [-10.287, 0.157, 8.648], [-4.836, -4.426, 8.648], [-7.561, -2.449, 8.649], [-2.11, 2.135, 8.649], [-7.561, 2.135, 8.649], [-2.11, -2.449, 8.649], [-3.622, 5.978, 9.462], [-3.622, 1.395, 9.462], [-9.074, 1.395, 9.462], [-3.622, -3.189, 9.462], [-6.348, -3.686, 9.462], [-0.896, 0.897, 9.462], [-6.348, 0.897, 9.462], [-6.348, 5.48, 9.462], [-7.54, -1.402, 10.459], [-2.088, 3.18, 10.448], [-7.54, 3.18, 10.452], [-2.09, -1.402, 10.45], [-10.266, -0.89, 10.448], [-4.812, 3.695, 10.454], [-4.817, -5.475, 10.452], [-4.817, -0.888, 10.448], [-6.33, -4.733, 11.239], [-0.874, -0.158, 11.241], [-6.328, -0.153, 11.242], [-6.327, 4.435, 11.249], [-9.055, -2.138, 11.249], [-3.602, 2.447, 11.235], [-9.05, 2.45, 11.242], [-3.603, -2.143, 11.234], [-5.223, 5.974, 11.924], [-5.212, 1.38, 11.921], [-5.211, -7.796, 11.933], [-5.229, -3.196, 11.91], [-7.956, -3.684, 11.916], [-2.486, 0.913, 11.923], [-7.938, 0.917, 11.935], [-2.498, -3.678, 11.917], [-9.147, -1.38, 12.973], [-3.695, 3.172, 12.982], [-3.7, -5.982, 12.974], [-3.696, -1.392, 12.96], [-6.419, -0.878, 12.982], [-6.421, -5.494, 12.967], [-6.414, 3.685, 12.968], [-0.976, -0.9, 12.971], [-8.084, -4.383, 13.582], [-2.636, 0.197, 13.574], [-8.075, 0.219, 13.594], [-2.636, -4.375, 13.582], [-5.359, 6.667, 13.592], [-5.34, 2.078, 13.582], [-5.366, -7.083, 13.582], [-5.362, -2.494, 13.574], [-6.809, -3.246, 14.381], [-1.354, 1.312, 14.431], [-6.806, 1.363, 14.434], [-6.81, 5.916, 14.411], [-4.08, 5.535, 14.395], [-4.091, 0.926, 14.426], [-9.524, 0.978, 14.444], [-4.082, -3.621, 14.388], [-13.254, -2.152, 16.859], [-15.386, -0.095, 16.838], [-16.222, -2.865, 16.916], [-17.082, -5.676, 16.886], [-12.454, 0.638, 16.85], [-17.473, 2.048, 16.837], [-18.34, -0.807, 16.876], [-19.188, -3.602, 16.919], [-14.55, 2.798, 16.864], [-14.153, -5.017, 16.89], [-20.426, 1.344, 16.847], [-15.795, 7.686, 16.873], [-16.69, 4.836, 16.877], [-12.029, -0.991, 19.18], [-14.114, 1.106, 19.176], [-14.953, -1.702, 19.178], [-15.797, -4.538, 19.215], [-16.624, -7.361, 19.182], [-16.248, 3.195, 19.174], [-17.047, 0.394, 19.177], [-17.905, -2.428, 19.215], [-13.296, 3.914, 19.212], [-18.325, 5.334, 19.202], [-19.162, 2.488, 19.173], [-19.991, -0.302, 19.195], [-15.407, 6.037, 19.21], [-10.761, 0.151, 21.509], [-12.858, 2.267, 21.509], [-13.697, -0.554, 21.509], [-14.535, -3.374, 21.509], [-15.374, -6.195, 21.509], [-14.955, 4.382, 21.509], [-15.794, 1.562, 21.509], [-16.632, -1.259, 21.509], [-17.471, -4.079, 21.509], [-17.052, 6.498, 21.509], [-17.89, 3.677, 21.509], [-18.729, 0.856, 21.509], [-19.568, -1.964, 21.509], [-13.277, -2.199, 23.877], [-15.374, -0.084, 23.877], [-16.213, -2.904, 23.877], [-17.052, -5.725, 23.877], [-12.439, 0.622, 23.877], [-17.471, 2.032, 23.877], [-18.31, -0.789, 23.877], [-19.148, -3.609, 23.877], [-14.535, 2.737, 23.877], [-14.116, -5.02, 23.877], [-20.406, 1.327, 23.877], [-15.794, 7.673, 23.877], [-16.632, 4.852, 23.877]]}, "structure_relaxed_by_DFT": {"cell_angstrom": [[-5.452, 9.167, 0.0], [-5.452, -9.167, 0.0], [0.0, 0.0, 29.377]], "elements": ["O", "O", "O", "O", "O", "O", "O", "O", "Ti", "Ti", "Ti", "Ti", "Ti", "Ti", "Ti", "Ti", "O", "O", "O", "O", "O", "O", "O", "O", "O", "O", "O", "O", "O", "O", "O", "O", "Ti", "Ti", "Ti", "Ti", "Ti", "Ti", "Ti", "Ti", "O", "O", "O", "O", "O", "O", "O", "O", "O", "O", "O", "O", "O", "O", "O", "O", "Ti", "Ti", "Ti", "Ti", "Ti", "Ti", "Ti", "Ti", "O", "O", "O", "O", "O", "O", "O", "O", "O", "O", "O", "O", "O", "O", "O", "O", "Ti", "Ti", "Ti", "Ti", "Ti", "Ti", "Ti", "Ti", "O", "O", "O", "O", "O", "O", "O", "O", "Au", "Au", "Au", "Au", "Au", "Au", "Au", "Au", "Au", "Au", "Au", "Au", "Au", "Au", "Au", "Au", "Au", "Au", "Au", "Au", "Au", "Au", "Au", "Au", "Au", "Au", "Au", "Au", "Au", "Au", "Au", "Au", "Au", "Au", "Au", "Au", "Au", "Au", "Au", "Au", "Au", "Au", "Au", "Au", "Au", "Au", "Au", "Au", "Au", "Au", "Au", "Au"], "positions_angstrom": [[-9.826, -1.323, 5.5], [-4.374, 3.26, 5.5], [-4.374, -5.907, 5.5], [-4.374, -1.323, 5.5], [-7.1, -0.968, 5.5], [-7.1, -5.552, 5.5], [-7.1, 3.615, 5.5], [-1.648, -0.968, 5.5], [-3.099, 4.341, 6.308], [-3.099, -0.242, 6.308], [-8.551, -0.242, 6.308], [-3.099, -4.825, 6.308], [-5.825, -2.05, 6.308], [-5.825, -6.633, 6.308], [-5.825, 2.534, 6.308], [-5.825, 7.117, 6.308], [-7.477, -3.198, 6.947], [-2.025, 1.386, 6.947], [-7.477, 1.386, 6.947], [-2.025, -3.198, 6.947], [-4.751, 5.489, 6.947], [-4.751, 0.906, 6.947], [-10.203, 0.906, 6.947], [-4.751, -3.677, 6.947], [-5.959, -1.374, 7.987], [-5.959, -5.957, 7.987], [-5.959, 3.21, 7.987], [-5.959, 7.793, 7.987], [-8.685, -0.918, 7.987], [-3.234, 3.666, 7.987], [-8.685, 3.666, 7.987], [-3.234, -0.918, 7.987], [-4.836, 4.74, 8.648], [-4.836, 0.157, 8.648], [-10.287, 0.157, 8.648], [-4.836, -4.426, 8.648], [-7.561, -2.449, 8.649], [-2.11, 2.135, 8.649], [-7.561, 2.135, 8.649], [-2.11, -2.449, 8.649], [-3.622, 5.978, 9.462], [-3.622, 1.395, 9.462], [-9.074, 1.395, 9.462], [-3.622, -3.189, 9.462], [-6.348, -3.686, 9.462], [-0.896, 0.897, 9.462], [-6.348, 0.897, 9.462], [-6.348, 5.48, 9.462], [-7.541, -1.411, 10.434], [-2.088, 3.172, 10.42], [-7.538, 3.173, 10.428], [-2.09, -1.411, 10.424], [-10.264, -0.883, 10.425], [-4.812, 3.706, 10.43], [-4.814, -5.469, 10.427], [-4.817, -0.88, 10.426], [-6.34, -4.719, 11.226], [-0.885, -0.147, 11.233], [-6.353, -0.141, 11.237], [-6.339, 4.46, 11.245], [-9.074, -2.16, 11.252], [-3.618, 2.432, 11.222], [-9.056, 2.428, 11.238], [-3.621, -2.156, 11.227], [-5.228, 5.992, 11.924], [-5.22, 1.395, 11.907], [-5.22, -7.782, 11.924], [-5.238, -3.182, 11.902], [-7.962, -3.7, 11.905], [-2.494, 0.897, 11.911], [-7.944, 0.9, 11.933], [-2.505, -3.691, 11.911], [-9.124, -1.379, 12.947], [-3.676, 3.17, 12.944], [-3.684, -5.98, 12.942], [-3.679, -1.394, 12.931], [-6.398, -0.88, 12.955], [-6.407, -5.497, 12.931], [-6.398, 3.687, 12.937], [-0.962, -0.903, 12.941], [-8.082, -4.411, 13.59], [-2.639, 0.174, 13.576], [-8.075, 0.192, 13.625], [-2.639, -4.402, 13.596], [-5.357, 6.696, 13.628], [-5.339, 2.104, 13.583], [-5.372, -7.057, 13.59], [-5.368, -2.474, 13.588], [-6.806, -3.253, 14.338], [-1.352, 1.308, 14.384], [-6.803, 1.379, 14.384], [-6.803, 5.911, 14.371], [-4.075, 5.52, 14.348], [-4.091, 0.924, 14.379], [-9.522, 0.987, 14.396], [-4.08, -3.623, 14.343], [-13.27, -2.109, 16.749], [-15.402, -0.083, 16.724], [-16.216, -2.824, 16.804], [-17.089, -5.643, 16.746], [-12.437, 0.65, 16.747], [-17.468, 2.075, 16.74], [-18.367, -0.799, 16.716], [-19.193, -3.583, 16.807], [-14.558, 2.838, 16.745], [-14.165, -5.004, 16.764], [-20.418, 1.364, 16.761], [-15.808, 7.687, 16.712], [-16.72, 4.848, 16.777], [-12.009, -0.985, 19.043], [-14.12, 1.114, 19.021], [-14.945, -1.696, 19.054], [-15.802, -4.526, 19.064], [-16.628, -7.351, 19.037], [-16.239, 3.191, 19.048], [-17.057, 0.385, 19.025], [-17.915, -2.425, 19.069], [-13.285, 3.92, 19.067], [-18.341, 5.349, 19.053], [-19.158, 2.487, 19.044], [-19.99, -0.311, 19.044], [-15.42, 6.038, 19.057], [-10.76, 0.143, 21.324], [-12.857, 2.258, 21.324], [-13.696, -0.562, 21.324], [-14.534, -3.383, 21.324], [-15.373, -6.203, 21.324], [-14.954, 4.374, 21.324], [-15.792, 1.553, 21.324], [-16.631, -1.267, 21.324], [-17.47, -4.088, 21.324], [-17.05, 6.489, 21.324], [-17.889, 3.669, 21.324], [-18.728, 0.848, 21.324], [-19.566, -1.972, 21.324], [-13.276, -2.207, 23.692], [-15.373, -0.092, 23.692], [-16.212, -2.912, 23.692], [-17.05, -5.733, 23.692], [-12.437, 0.613, 23.692], [-17.47, 2.023, 23.692], [-18.308, -0.797, 23.692], [-19.147, -3.618, 23.692], [-14.534, 2.729, 23.692], [-14.115, -5.028, 23.692], [-20.405, 1.318, 23.692], [-15.792, 7.664, 23.692], [-16.631, 4.844, 23.692]]}, "run_times": ["search of a film's placings with PET-MAD (148 atoms): 67 s on 16 vCPUs (AMD EPYC).", "r²SCAN+rVV10 relaxation of a slab, 5 runs (52 to 148 atoms): 91 to 595 s each on 16 vCPUs (AMD EPYC).", "r²SCAN+rVV10 levels of a slab (148 atoms): 137 s on 16 vCPUs (AMD EPYC)."]}